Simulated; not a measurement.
{"formula": "Mg3TeSe2", "space_group": "Cc", "property": "Seebeck coefficient against doping and temperature", "of": {"carriers": "holes"}, "method": {"name": "Boltzmann equation at a constant relaxation time, on r²SCAN's bands with spin–orbit coupling and without rVV10", "program": "The DFT code and BoltzTraP2 26.3.1"}, "notes": ["BoltzTraP2 interpolated the bands from 175 k-points that symmetry leaves distinct, and misses further points near the edges by about 1 meV.", "Each mass is that of one parabolic band with as many holes and the same conductivity or Seebeck coefficient.", "The values without an axis are for grains of all orientations side by side. In so low a symmetry the axes are the conductivity's principal ones, which are found anew at each doping and temperature.", "While one sign of carrier conducts, the coefficient depends on how the relaxation time changes with energy, and not on its length. The second set of values has scattering in proportion to the density of states, which in doped crystals missed measurements by more, nearly always falling short, and sometimes had the wrong sign.", "The highest power factor is sought among the dopings of 10¹⁷ to 10²¹ per cm³ that give the coefficient the carriers' own sign, and leave the Fermi level within 0.5 eV of the gap.", "Doping only moves the Fermi level in the static crystal's bands, which is crude at 10²¹ per cm³. Phonon drag and polarons are left out, and whether the crystal can be so doped or so heated isn't calculated.", "The remaining notes are on the crystal's structure and ground state.", "The gap in r²SCAN+rVV10 is typically 20 to 30% too narrow, by our tests.", "With spin–orbit coupling a gap in r²SCAN+rVV10 is usually too narrow, so it needn't be nearer the real one than the gap without."], "caution": "Some of these results are doubtful; see the notes after them.", "structure": {"cell": {"a": 7.461, "b": 12.939, "c": 7.452, "beta": 109.3}, "sites": [["Mg", "4a", 0, 0.0824, 0], ["Mg", "4a", 0.0262, 0.239, 0.5018], ["Mg", "4a", 0.031, 0.4057, 0.0222], ["Te", "4a", 0.3934, 0.086, 0.1308], ["Se", "4a", 0.3928, 0.2544, 0.6339], ["Se", "4a", 0.3947, 0.4175, 0.1332]], "relaxed_in": "r²SCAN+rVV10", "starting_structure": "a calculated one from the Alexandria database"}, "values": {"net_doping_per_cm3": [1e+18, 1e+19, 1e+20, 1e+21], "seebeck_coefficient_microvolt_per_K": {"300 K": [591, 395, 215, 74], "600 K": [694, 496, 301, 121], "900 K": [738, 539, 342, 150]}, "seebeck_coefficient_with_scattering_by_density_of_states_microvolt_per_K": {"300 K": [475, 281, 117, 37], "600 K": [612, 414, 225, 83], "900 K": [679, 481, 287, 113]}, "seebeck_coefficient_by_axis_microvolt_per_K": {"best conducting": {"300 K": [589, 393, 212, 73], "600 K": [689, 491, 296, 114], "900 K": [728, 530, 332, 137]}, "second": {"300 K": [603, 407, 225, 68], "600 K": [701, 503, 307, 123], "900 K": [748, 550, 353, 164]}, "third": {"300 K": [588, 393, 219, 95], "600 K": [721, 523, 330, 157], "900 K": [777, 579, 382, 193]}}, "conductivity_over_relaxation_time_1e18_per_ohm_m_s": {"300 K": [0.02, 0.19, 1.8, 12], "600 K": [0.013, 0.13, 1.3, 10], "900 K": [0.01, 0.1, 1.0, 8.7]}, "conductivity_over_relaxation_time_by_axis_1e18_per_ohm_m_s": {"best conducting": {"300 K": [0.043, 0.43, 3.9, 26], "600 K": [0.029, 0.29, 2.8, 22], "900 K": [0.022, 0.22, 2.1, 18]}, "second": {"300 K": [0.011, 0.1, 0.99, 7.1], "600 K": [0.0078, 0.078, 0.76, 6.1], "900 K": [0.0063, 0.063, 0.62, 5.3]}, "third": {"300 K": [0.0048, 0.047, 0.42, 3.3], "600 K": [0.0036, 0.036, 0.35, 3.2], "900 K": [0.0033, 0.033, 0.33, 3.1]}}, "fermi_level_below_the_valence_band_top_eV": {"300 K": [-0.11, -0.05, 0.02, 0.13], "600 K": [-0.29, -0.17, -0.05, 0.11], "900 K": [-0.49, -0.32, -0.13, 0.07]}, "conductivity_mass_in_electron_masses": {"300 K": [1.4, 1.5, 1.6, 2.3], "600 K": [2.1, 2.1, 2.2, 2.7], "900 K": [2.7, 2.7, 2.8, 3.2]}, "seebeck_mass_in_electron_masses": {"300 K": [2.1, 2.2, 2.3, 2.6], "600 K": [2.4, 2.4, 2.4, 2.3], "900 K": [2.2, 2.2, 2.2, 2.0]}, "highest_power_factor_over_relaxation_time_1e10_W_per_m_K2_s": {"300 K": 9.4, "600 K": 17, "900 K": 20}, "doping_at_that_power_factor_per_cm3": {"300 K": 3e+20, "600 K": 5e+20, "900 K": 7e+20}, "seebeck_coefficient_at_that_power_factor_microvolt_per_K": {"300 K": 148, "600 K": 175, "900 K": 184}, "gap_of_these_bands_eV": 2.88}, "ground_state": {"method": "r²SCAN+rVV10", "program": "dft", "energy_above_hull_meV_per_atom": 27, "magnetic_order": "none"}, "notes_on_the_results": {"notes": ["The bands have a gap of 2.88 eV, against a gap of 3.01 eV without spin–orbit coupling.", "Within 0.3 eV of their top, the valence bands have maxima at Γ (one valley) and at Γ (one valley, 0.12 eV lower)."], "on_the_method": {"known_error": "In our only tests with gaps over 1 eV in r²SCAN, on three oxides and TiCoSb, whose gaps reach 2.2 eV, it fell short of all 14 measured coefficients, typically by a third."}}, "run_times": {"this_property": ["r²SCAN single point, 2 runs (12 atoms): 14 s (3×3×3 k-mesh) and 37 s (5×5×5 k-mesh) on 4 vCPUs (AMD EPYC).", "r²SCAN single point with band energies (12 atoms, 3×3×3 k-mesh, bands at 77 k-points): 17 s on 16 vCPUs (AMD EPYC).", "r²SCAN single point with band energies (12 atoms, 3×3×3 k-mesh, bands at 10 k-points): 19 s on 4 vCPUs (AMD EPYC).", "r²SCAN+SOC single point with band energies, 3 runs (12 atoms, 3×3×3 k-mesh): from 44 s (bands at 39 k-points) to 88 s (bands at 117 k-points) on 16 vCPUs (AMD EPYC), summing to 3.0 min.", "BoltzTraP2, band interpolation and Boltzmann transport (12 atoms, 20 bands, 175 irreducible k-points): 7 s on 4 vCPUs (AMD EPYC).", "BoltzTraP2, band interpolation and search for valleys (12 atoms, 20 bands, 175 irreducible k-points): 4 s on 4 vCPUs (AMD EPYC).", "Together these used 57 vCPU-minutes."]}}